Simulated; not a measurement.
{"formula": "CuCr4TiSe8", "space_group": "F-43m", "property": "band gap", "method": {"name": "HSE06, without phonons or spin–orbit coupling", "program": "dft", "known_error": "In our tests on 44 magnetic insulators of 3d metals, HSE06 missed the measured gap, mostly an edge of absorption, by 0.7 eV on average, and was usually too wide."}, "notes": ["The least direct gap is taken within one spin.", "HSE06's band edges were sought on its k-mesh, at points where the ground state's bands lie at or near their edges, and where its own levels pointed to a narrower gap. So a place that symmetry doesn't fix is usually taken from those bands, and is only rough.", "HSE06 can open a false gap in a magnetic chalcogenide, pnictide or intermetallic compound of V, Cr, Fe, Co or Ni that is really a metal, or make a real gap far too wide: in one of our tests three times the measured one.", "Coordinates of k are in the reciprocal axes of the conventional cell.", "The remaining notes are on the crystal's structure and ground state.", "Without a U, r²SCAN can turn an insulating sulfide or selenide with moments into a metal, as r²SCAN did GaV₄S₈ in our tests, though most such metals had no gap in HSE06 either.", "r²SCAN can give a metal moments that are too large, or that the real one lacks, and can choose the wrong order."], "caution": "Some of these results are doubtful; see the notes after them.", "structure": {"cell": {"a": 10.553}, "sites": [["Cu", "4a", 0, 0, 0], ["Cr", "16e", 0.6283, 0.6283, 0.6283], ["Ti", "4c", 0.25, 0.25, 0.25], ["Se", "16e", 0.384, 0.384, 0.384], ["Se", "16e", 0.867, 0.867, 0.867]], "relaxed_in": "r²SCAN", "starting_structure": "a calculated one from the Open Quantum Materials Database"}, "values": {"band_gap_eV": 0.85, "gap_type": "indirect", "valence_top_at": "L", "conduction_bottom_at": "W", "least_direct_gap_eV": 1.01, "least_direct_gap_at": "near k = (0.5, 0.5, 0)"}, "ground_state": {"method": "r²SCAN", "program": "dft", "energy_above_hull_meV_per_atom": 33, "band_gap_eV": 0.0, "magnetic_order": "ferromagnetic"}, "notes_on_the_results": {"notes": ["Both edges belong to the majority spin.", "HSE06's state is the lower of two that were found with the d or f orbitals filled differently, by 22 meV per atom.", "The structure was relaxed as a metal's, since r²SCAN leaves it no gap.", "The remaining notes are on the crystal's structure and ground state.", "The Ti ions lie on a symmetry axis and, by a rough count from the net moment, may have their d level partly filled, and no run started from a Jahn–Teller distortion that alternates from ion to ion. So r²SCAN could have missed a gap that needs such a distortion, or an order of the orbitals or charges.", "The ground state's Fermi level lies about 0.3 eV above a gap of about 0.4 eV, with 1 electron between them for every 14 atoms."]}, "run_times": {"this_property": ["HSE06 single point with band energies (14 atoms, 4×4×4 k-mesh, bands at 2 k-points, spin-polarised): 4.3 min on 16 vCPUs (AMD EPYC).", "PBEsol+U single point, 6 runs (14 atoms, 2×2×2 k-mesh, spin-polarised): 8 to 13 s each on 4 vCPUs (AMD EPYC), summing to 65 s.", "PBEsol+U search for the lowest filling of the orbitals (14 atoms, 2×2×2 k-mesh, spin-polarised, light settings): 2.4 min on 4 vCPUs (AMD EPYC).", "HSE06 single point with band energies (14 atoms, 4×4×4 k-mesh, bands at 2 k-points, spin-polarised): 80 s on 32 vCPUs (AMD EPYC).", "Together these used 2.1 vCPU-hours."]}}